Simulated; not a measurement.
{"formula": "RbUO3F", "space_group": "P2_1/m", "property": "band gap", "method": {"name": "HSE06, without phonons or spin–orbit coupling, but for the values that name the coupling", "program": "dft", "known_error": ""}, "notes": ["HSE06's band edges were sought on its k-mesh, at points where the ground state's bands lie at or near their edges, and where its own levels pointed to a narrower gap. So a place that symmetry doesn't fix is usually taken from those bands, and is only rough.", "The change that spin–orbit coupling makes to the gap is from HSE06 made self-consistent with it.", "Coordinates of k are in the reciprocal axes of the conventional cell."], "caution": "The crystal's structure or ground state is in some doubt; see the notes after the results.", "structure": {"cell": {"a": 7.26, "b": 4.142, "c": 8.306, "beta": 126.73}, "sites": [["Rb", "2e", 0.2418, 0.25, 0.2552], ["U", "2e", 0.2784, 0.25, 0.7746], ["O", "2e", 0.0854, 0.25, 0.8494], ["O", "2e", 0.4522, 0.25, 0.6799], ["O", "2e", 0.5694, 0.25, 0.106], ["F", "2e", 0.978, 0.25, 0.4121]], "relaxed_in": "r²SCAN", "starting_structure": "a calculated one, made by putting other elements into a structure from the Materials Project or the Crystallography Open Database and relaxing it with the learned potential PET-OMat"}, "values": {"band_gap_eV": 3.88, "gap_type": "indirect, but nearly direct", "valence_top_at": "zone-boundary point k = (0, 0, 0.5)", "conduction_bottom_at": "near k = (0.48, 0.18, 0.03)", "least_direct_gap_eV": 3.9, "least_direct_gap_at": "zone-boundary point k = (0, 0, 0.5)", "band_gap_with_spin_orbit_eV": 3.42, "gap_type_with_spin_orbit": "direct, or nearly so", "least_direct_gap_with_spin_orbit_eV": 3.42}, "ground_state": {"method": "r²SCAN", "program": "dft", "energy_above_hull_meV_per_atom": 0, "band_gap_eV": 2.33, "band_gap_with_spin_orbit_eV": 1.87, "magnetic_order": "none"}, "notes_on_the_results": {"notes": ["A uranyl group also absorbs light from about 2.5 eV (Skrodzki et al., 2018, Sci. Rep. 8, 11629), by an excitation within the group, which a band gap leaves out.", "The remaining notes are on the crystal's structure and ground state.", "The crystal's relaxation moved far from the starting structure."]}, "run_times": {"this_property": ["HSE06 single point with band energies, 2 runs (12 atoms): 28 s (16 k-points, bands at 2 k-points) and 4.0 min (48 k-points, bands at 6 k-points) on 16 vCPUs.", "HSE06+SOC single point with band energies (12 atoms, 16 k-points, bands at 2 k-points): 2.6 min on 16 vCPUs (AMD EPYC).", "Together these used 1.9 vCPU-hours."]}}